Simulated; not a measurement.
{"formula": "Nb2SeSBr2", "space_group": "Imm2", "property": "band gap", "method": {"name": "HSE06, without phonons or spin–orbit coupling, but for the values that name the coupling", "program": "dft", "known_error": "We have no test on such crystals, and in our tests on other compounds of early transition metals HSE06 was usually wider than the measured gap, mostly an edge of absorption, by 0.4 to 1.0 eV."}, "notes": ["Coordinates of k are in the reciprocal axes of the conventional cell."], "caution": "The crystal's structure or ground state is in some doubt; see the notes after the results.", "values": {"band_gap_eV": 0.88, "gap_type": "direct", "valence_top_at": "zone-boundary point k = (0, 0, 1)", "conduction_bottom_at": "zone-boundary point k = (0, 0, 1)", "least_direct_gap_eV": 0.88, "band_gap_with_spin_orbit_eV": 0.88}, "structure": {"cell": {"a": 7.215, "b": 7.599, "c": 10.288}, "sites": [["Nb", "4c", 0.1895, 0, 0], ["Nb", "4d", 0, 0.2182, 0.1929], ["Se", "4c", 0.2533, 0, 0.2435], ["S", "4d", 0, 0.2604, 0.9648], ["Br", "4c", 0.2522, 0, 0.7219], ["Br", "4d", 0, 0.2712, 0.4693]], "relaxed_in": "r²SCAN", "starting_structure": "a calculated one, made by putting other elements into a structure from the Materials Project or the Crystallography Open Database and relaxing it with the learned potential PET-OMat"}, "ground_state": {"method": "r²SCAN", "program": "dft", "energy_above_hull_meV_per_atom": 13, "band_gap_eV": 0.31, "magnetic_order": "none", "kind_of_order_is_decided_in_this_method": false}, "notes_on_the_results": {"notes": ["Spin–orbit coupling doesn't change the gap in r²SCAN on this structure, and so is taken not to change HSE06's.", "The remaining notes are on the crystal's structure and ground state.", "A rougher run with a net moment of 2 μB held in the primitive cell lay 15.0 meV per atom lower, so a state with moments probably lies lower."]}, "run_times": {"this_property": ["HSE06 single point, 2 runs (12 atoms, 4×4×4 k-mesh): 29 to 37 s each on 16 vCPUs (Intel Xeon).", "r²SCAN+SOC single point with band energies (12 atoms, 72 k-points, with a search for the band edges over many further k-points): 57 s on 16 vCPUs (Intel Xeon).", "Together these used 33 vCPU-minutes.", "Of these, the runs added for a study of the band edges with spin–orbit coupling (methods run: r²SCAN+SOC) used 15 vCPU-minutes.", "A calculation may also rest on runs that weren't added for it."]}}